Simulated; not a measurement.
{"series": "The Al adatom on Al3Li (L12)", "what_changes": "the face", "about": "These values are gathered from the members' own records, and the series may have further members that aren't given here. A pair of members is compared in the methods that have both. The methods disagree on it if two put it in opposite orders, each by more than any stated margin, and it's otherwise too close to tell if one is within that margin. Signs are counted likewise. A percentage is null where the mean size is within the margin. Agreement between methods doesn't show that they're right.", "quantities": [{"quantity": "its migration barrier in the easiest direction, in eV", "methods_and_checks": ["Plane-wave DFT, on the structures of each member's meta-GGA, which began from a learned potential's search. PBEsol and RPBE are single points. A migration barrier is the highest saddle of the lowest route found on which the defect advances without end, over the lowest form that has the same atoms, which needn't lie on that route. The faces are bare and relaxed, and are ideal cuts unless a note says otherwise. A plane's energy here is the mean of an ideal cut's two sides, so a single face of another plane can be lower. This method missed its lab check. The main method differed from 11 measured barriers of a metal's own adatom, on faces of Al, Cu, Ir, Rh and W, by 22% on average (9 too high), and gave no value for 1 more. Our limit for passing is 20%. Vacancies, formation energies and compounds' faces are unchecked."], "members": [{"member": "(100)", "note": "Its cell has 160 sites. In r²SCAN the Al adatom on (100) rests at 0 K as Al on Li's site and Li adatom, which is 0.09 eV lower, and its barrier counts from there. Its face's top atoms have shifted, to a form that DFT puts under the ideal cut. From r²SCAN with 80 sites to r²SCAN with the 160 that are used, its barrier in any direction goes from 0.75 to 0.31 eV. That may come from the cell, or from a form or route that one search missed. In r²SCAN the Al vacancy on (100) forms for under 0.15 eV, so in equilibrium this face wouldn't stay in this form.", "r²SCAN": 0.31, "PBEsol": 0.29, "RPBE": 0.27}, {"member": "(110)", "note": "Its cell has 84 sites. In r²SCAN the Al adatom on (110) rests at 0 K as Al on Li's site and Li adatom, which is 0.10 eV lower, and its barrier counts from there. From the route's own lowest form its barrier is 0.09 eV in r²SCAN. Its face's top atoms have shifted, to a form that DFT puts under the ideal cut. In r²SCAN the Al vacancy on (110) forms for under 0.15 eV, so in equilibrium this face wouldn't stay in this form. In r²SCAN the Li adatom on (110) forms for under 0.15 eV, so in equilibrium this face wouldn't stay in this form.", "r²SCAN": 0.19, "PBEsol": 0.24, "RPBE": 0.14}, {"member": "(111)", "note": "Its cell has 60 sites. In r²SCAN the Al adatom on (111) rests at 0 K as Al on Li's site and Li adatom, which is 0.32 eV lower, and its barrier counts from there. From the route's own lowest form its barrier is 0.82 eV in r²SCAN. Its face's top atoms have shifted, to a form that DFT puts under the ideal cut. In r²SCAN the Li adatom on (111) forms for under 0.15 eV, so in equilibrium this face wouldn't stay in this form.", "r²SCAN": 1.14, "PBEsol": 1.09, "RPBE": 0.87}], "agreement": {"margin": 0.05, "all methods": {"on_each_member's_sign": {"agree": 3, "disagree": 0}, "on_each_pair's_order": {"agree": 2, "disagree": 0, "too_close_to_tell": 1}}, "PBEsol against r²SCAN": {"on_each_member's_sign": {"agree": 3, "disagree": 0}, "on_each_pair's_order": {"agree": 2, "disagree": 0, "too_close_to_tell": 1}, "mean_difference": -0.00667, "mean_absolute_difference_as_percent_of_the_mean_size": 7.3, "mean_absolute_difference_in_changes_between_members_as_percent_of_their_mean_size": 10.5}, "RPBE against r²SCAN": {"on_each_member's_sign": {"agree": 3, "disagree": 0}, "on_each_pair's_order": {"agree": 3, "disagree": 0}, "mean_difference": -0.12, "mean_absolute_difference_as_percent_of_the_mean_size": 22.0, "mean_absolute_difference_in_changes_between_members_as_percent_of_their_mean_size": 24.2}}}, {"quantity": "its activation energy in the easiest direction, with its effective formation from the bulk at the exact composition, in eV", "methods_and_checks": ["Plane-wave DFT, on the structures of each member's meta-GGA, which began from a learned potential's search. PBEsol and RPBE are single points. A migration barrier is the highest saddle of the lowest route found on which the defect advances without end, over the lowest form that has the same atoms, which needn't lie on that route. The faces are bare and relaxed, and are ideal cuts unless a note says otherwise. A plane's energy here is the mean of an ideal cut's two sides, so a single face of another plane can be lower. This method missed its lab check. The main method differed from 11 measured barriers of a metal's own adatom, on faces of Al, Cu, Ir, Rh and W, by 22% on average (9 too high), and gave no value for 1 more. Our limit for passing is 20%. Vacancies, formation energies and compounds' faces are unchecked."], "members": [{"member": "(100)", "note": "Its cell has 160 sites. In r²SCAN the Al adatom on (100) rests at 0 K as Al on Li's site and Li adatom, which is 0.09 eV lower, and its barrier counts from there. Its face's top atoms have shifted, to a form that DFT puts under the ideal cut. From r²SCAN with 80 sites to r²SCAN with the 160 that are used, its barrier in any direction goes from 0.75 to 0.31 eV. That may come from the cell, or from a form or route that one search missed. In r²SCAN the Al vacancy on (100) forms for under 0.15 eV, so in equilibrium this face wouldn't stay in this form.", "r²SCAN": 0.54, "PBEsol": 0.49, "RPBE": 0.49}, {"member": "(110)", "note": "Its cell has 84 sites. In r²SCAN the Al adatom on (110) rests at 0 K as Al on Li's site and Li adatom, which is 0.10 eV lower, and its barrier counts from there. From the route's own lowest form its barrier is 0.09 eV in r²SCAN. Its face's top atoms have shifted, to a form that DFT puts under the ideal cut. In r²SCAN the Al vacancy on (110) forms for under 0.15 eV, so in equilibrium this face wouldn't stay in this form. In r²SCAN the Li adatom on (110) forms for under 0.15 eV, so in equilibrium this face wouldn't stay in this form.", "r²SCAN": 0.68, "PBEsol": 0.63, "RPBE": 0.55}, {"member": "(111)", "note": "Its cell has 60 sites. In r²SCAN the Al adatom on (111) rests at 0 K as Al on Li's site and Li adatom, which is 0.32 eV lower, and its barrier counts from there. From the route's own lowest form its barrier is 0.82 eV in r²SCAN. Its face's top atoms have shifted, to a form that DFT puts under the ideal cut. In r²SCAN the Li adatom on (111) forms for under 0.15 eV, so in equilibrium this face wouldn't stay in this form.", "r²SCAN": 1.52, "PBEsol": 1.47, "RPBE": 1.29}], "agreement": {"margin": 0.05, "all methods": {"on_each_member's_sign": {"agree": 3, "disagree": 0}, "on_each_pair's_order": {"agree": 3, "disagree": 0}}, "PBEsol against r²SCAN": {"on_each_member's_sign": {"agree": 3, "disagree": 0}, "on_each_pair's_order": {"agree": 3, "disagree": 0}, "mean_difference": -0.05, "mean_absolute_difference_as_percent_of_the_mean_size": 5.5, "mean_absolute_difference_in_changes_between_members_as_percent_of_their_mean_size": 0.0}, "RPBE against r²SCAN": {"on_each_member's_sign": {"agree": 3, "disagree": 0}, "on_each_pair's_order": {"agree": 3, "disagree": 0}, "mean_difference": -0.137, "mean_absolute_difference_as_percent_of_the_mean_size": 15.0, "mean_absolute_difference_in_changes_between_members_as_percent_of_their_mean_size": 18.4}}}]}